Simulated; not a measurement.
{"formula": "AgCu2TaSe4", "space_group": "P-42m", "property": "Seebeck coefficient against doping and temperature", "of": {"carriers": "holes"}, "method": {"name": "Boltzmann equation at a constant relaxation time, on r²SCAN's bands with spin–orbit coupling and without rVV10", "program": "The DFT code and BoltzTraP2 26.3.1", "known_error": "In our only tests with gaps over 1 eV in r²SCAN, on three oxides and TiCoSb, whose gaps reach 2.2 eV, it fell short of all 14 measured coefficients, typically by a third."}, "notes": ["BoltzTraP2 interpolated the bands from 142 k-points that symmetry leaves distinct, and misses further points near the edges by about 2 meV.", "Each mass is that of one parabolic band with as many holes and the same conductivity or Seebeck coefficient.", "The values without an axis are for grains of all orientations side by side.", "While one sign of carrier conducts, the coefficient depends on how the relaxation time changes with energy, and not on its length. The second set of values has scattering in proportion to the density of states, which in doped crystals missed measurements by more, nearly always falling short, and sometimes had the wrong sign.", "The highest power factor is sought among the dopings of 10¹⁷ to 10²¹ per cm³ that give the coefficient the carriers' own sign, and leave the Fermi level within 0.5 eV of the gap.", "Doping only moves the Fermi level in the static crystal's bands, which is crude at 10²¹ per cm³. Phonon drag and polarons are left out, and whether the crystal can be so doped or so heated isn't calculated.", "The remaining notes are on the crystal's structure and ground state.", "r²SCAN+rVV10 puts Cu's and Ag's filled d levels too high, so such a compound's gap is typically 0.6 to 1.1 eV too narrow, and can close."], "caution": "Some of these results are doubtful; see the notes after them.", "values": {"net_doping_per_cm3": [1e+18, 1e+19, 1e+20, 1e+21], "seebeck_coefficient_microvolt_per_K": {"300 K": [527, 333, 159, 58], "600 K": [640, 442, 253, 106], "900 K": [709, 512, 317, 148]}, "seebeck_coefficient_with_scattering_by_density_of_states_microvolt_per_K": {"300 K": [436, 246, 99, 9], "600 K": [552, 355, 171, 32], "900 K": [619, 421, 228, 63]}, "seebeck_coefficient_by_axis_microvolt_per_K": {"a": {"300 K": [534, 340, 166, 66], "600 K": [653, 456, 266, 120], "900 K": [726, 528, 334, 163]}, "c": {"300 K": [521, 326, 152, 46], "600 K": [626, 428, 238, 87], "900 K": [689, 491, 296, 126]}}, "conductivity_over_relaxation_time_1e18_per_ohm_m_s": {"300 K": [0.035, 0.34, 3.4, 27], "600 K": [0.031, 0.31, 3.0, 24], "900 K": [0.025, 0.25, 2.4, 20]}, "conductivity_over_relaxation_time_by_axis_1e18_per_ohm_m_s": {"a": {"300 K": [0.025, 0.25, 2.5, 23], "600 K": [0.024, 0.24, 2.3, 21], "900 K": [0.021, 0.21, 2.0, 18]}, "c": {"300 K": [0.054, 0.54, 5.1, 34], "600 K": [0.045, 0.44, 4.2, 30], "900 K": [0.033, 0.33, 3.2, 24]}}, "undoped_seebeck_coefficient_microvolt_per_K": {"900 K": 224}, "undoped_seebeck_coefficient_with_scattering_by_density_of_states_microvolt_per_K": {"900 K": 288}, "undoped_seebeck_coefficient_by_axis_microvolt_per_K": {"a": {"900 K": 72}, "c": {"900 K": 478}}, "undoped_conductivity_over_relaxation_time_1e18_per_ohm_m_s": {"900 K": 0.00028}, "undoped_conductivity_over_relaxation_time_by_axis_1e18_per_ohm_m_s": {"a": {"900 K": 0.00026}, "c": {"900 K": 0.00031}}, "undoped_carriers_of_each_sign_per_cm3": {"900 K": 6700000000000000.0}, "fermi_level_below_the_valence_band_top_eV": {"300 K": [-0.08, -0.02, 0.06, 0.22], "600 K": [-0.24, -0.12, 0.01, 0.2], "900 K": [-0.43, -0.25, -0.07, 0.15]}, "conductivity_mass_in_electron_masses": {"300 K": [0.82, 0.82, 0.84, 1.1], "600 K": [0.92, 0.92, 0.95, 1.2], "900 K": [1.1, 1.1, 1.2, 1.4]}, "seebeck_mass_in_electron_masses": {"300 K": [1.3, 1.3, 1.4, 2.0], "600 K": [1.6, 1.6, 1.6, 1.9], "900 K": [1.8, 1.8, 1.8, 2.0]}, "highest_power_factor_over_relaxation_time_1e10_W_per_m_K2_s": {"300 K": 8.9, "600 K": 27, "900 K": 44}, "doping_at_that_power_factor_per_cm3": {"300 K": 2e+20, "600 K": 7e+20, "900 K": 9e+20}, "seebeck_coefficient_at_that_power_factor_microvolt_per_K": {"300 K": 115, "600 K": 126, "900 K": 153}, "gap_of_these_bands_eV": 1.66}, "structure": {"cell": {"a": 5.651, "c": 6.056}, "sites": [["Ag", "1a", 0, 0, 0], ["Cu", "2f", 0.5, 0, 0.5], ["Ta", "1c", 0, 0, 0.5], ["Se", "4n", 0.2555, 0.2555, 0.2748]], "relaxed_in": "r²SCAN+rVV10", "starting_structure": "a calculated one, made by putting other elements into a structure from the Materials Project or the Crystallography Open Database and relaxing it with the learned potential PET-OMat"}, "ground_state": {"method": "r²SCAN+rVV10", "program": "dft", "energy_above_hull_meV_per_atom": 0, "magnetic_order": "none"}, "notes_on_the_results": {"notes": ["The bands have a gap of 1.66 eV, against a gap of 1.70 eV without spin–orbit coupling.", "Within 0.3 eV of their top, the valence bands have maxima at A (one valley), at A (one valley, 0.03 eV lower) and at A (one valley, 0.20 eV lower). Valleys with a barrier of under 15 meV between them count as one.", "The undoped values hang on the gap, and the coefficient above all on the assumption that electrons and holes have the same relaxation time. At 900 K they hold only for a perfect crystal, since a real one's defects can outnumber so few carriers. At 900 K the coefficient can be tens of μV/K off, since the sums count no state over 18 kT from the Fermi level. At 300 and 600 K the gap is too wide for the sums to give them."]}, "run_times": {"this_property": ["r²SCAN single point, 2 runs (8 atoms): 6 s (48 k-points) and 15 s (192 k-points) on 4 vCPUs (AMD EPYC).", "r²SCAN single point with band energies, 2 runs (8 atoms, 48 k-points): 6 s (bands at 13 k-points) and 16 s (bands at 41 k-points) on 4 vCPUs (AMD EPYC).", "r²SCAN+SOC single point with band energies, 3 runs (8 atoms, 48 k-points): from 10 s (bands at 30 k-points) to 41 s (bands at 132 k-points) on 16 vCPUs (AMD EPYC), summing to 66 s.", "BoltzTraP2, band interpolation and Boltzmann transport (8 atoms, 20 bands, 142 irreducible k-points): 5 s on 4 vCPUs (AMD EPYC).", "BoltzTraP2, band interpolation and search for valleys (8 atoms, 20 bands, 142 irreducible k-points): 2 s on 4 vCPUs (AMD EPYC).", "Together these used 21 vCPU-minutes."]}}